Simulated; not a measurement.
{"formula": "ZrCu2", "space_group": "Cmcm", "property": "plasma frequency and Fermi velocity", "method": {"name": "r²SCAN", "program": "The DFT code and BoltzTraP2 26.3.1", "known_error": "In our tests on 28 metals, its plasma frequencies missed the measured ones by 13% in the median and were mostly too high, most of all in the magnets Fe and FeSn, at 1.7 and 2.6 times the measured."}, "notes": ["BoltzTraP2 interpolated the bands from 2552 irreducible k-points. The sums over the Fermi surface are at 300 K, without spin–orbit coupling. The plasma frequency is Drude's, unscreened. All electrons are taken to have one mean free path λ, which isn't calculated. Correlations that make electrons heavier are left out."], "caution": "The crystal's structure or ground state is in some doubt; see the notes after the results.", "structure": {"cell": {"a": 8.466, "b": 4.687, "c": 4.593}, "sites": [["Zr", "4c", 0, 0.2308, 0.25], ["Cu", "8g", 0.1815, 0.7077, 0.25]], "relaxed_in": "r²SCAN", "starting_structure": "a calculated one from the Materials Project"}, "values": {"plasma_frequency_eV": 2.37, "rms_fermi_velocity_1e5_m_per_s": 3.42, "resistivity_times_mean_free_path_1e-16_ohm_m2": 32.8, "lowest_plasma_frequency_eV": 1.52, "highest_plasma_frequency_eV": 3.04, "resistivity_times_mean_free_path_along_best_axis_1e-16_ohm_m2": 20.5, "resistivity_times_mean_free_path_along_worst_axis_1e-16_ohm_m2": 86.3}, "ground_state": {"method": "r²SCAN", "program": "dft", "energy_above_hull_meV_per_atom": 66, "magnetic_order": "none"}, "notes_on_the_results": {"notes": ["The plasma frequency is 3.04 eV along c, 2.29 along b and 1.52 along a, with a root mean square of 2.37. On their own k-mesh, these sums have 0.28 states per eV and atom at the Fermi level.", "The resistivity times λ is 20.5 × 10⁻¹⁶ Ω m² along c, 32.1 along b and 86.3 along a, with a harmonic mean of 32.8.", "The remaining notes are on the crystal's structure and ground state.", "Another structure of this formula, one from Alexandria in space group P6/mmm, lies 43 meV per atom below the crystal."]}, "run_times": {"this_property": ["r²SCAN single point with band energies, 4 runs (6 atoms, 560 k-points): from 24 s (bands at 155 k-points) to 38 s (bands at 320 k-points) on 4 vCPUs (Intel Xeon), summing to 2.2 min.", "r²SCAN single point with band energies, 4 runs (6 atoms, 560 k-points): from 9 s (bands at 1,276 k-points) to 22 s (bands at 374 k-points) on 16 vCPUs, summing to 58 s.", "BoltzTraP2, band interpolation and Boltzmann transport, 4 runs (6 atoms): from 3 s (4 bands, 155 irreducible k-points) to 34 s (5 bands, 2,552 irreducible k-points) on 4 vCPUs (AMD EPYC), summing to 47 s.", "Together these used 27 vCPU-minutes."]}}